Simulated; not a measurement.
{"formula": "RbAsO2", "space_group": "Pbcm", "property": "electronic permittivity and Born charges", "method": {"name": "HSE06 perturbation theory, with the ions held, on the structure from r²SCAN", "program": "dft", "known_error": "In our tests of HSE06 on 19 crystals without moments, the electronic permittivity was typically 2% from the measured one, and at worst 35% too low."}, "notes": ["The indices and the reflectance, at normal incidence, hold well below the gap and above the vibrations, and the polarisability is by Clausius and Mossotti's relation. A single permittivity is a mean over directions, and the single index and the reflectance follow from the mean electronic permittivity. The principal indices are listed lowest first, and the birefringence is their spread.", "Tensors have x along a and y in the plane of a and b, and a Born tensor is that of the atom at its site's listed position, with a row for each direction of the field. An element's sites are numbered in the structure's order.", "The structure's stability wasn't tested in HSE06.", "The remaining notes are on the crystal's structure and ground state.", "The gap in r²SCAN is typically 20 to 30% too narrow, by our tests."], "structure": {"cell": {"a": 7.433, "b": 7.807, "c": 5.486}, "sites": [["Rb", "4d", 0.139, 0.1011, 0.25], ["As", "4d", 0.3494, 0.6357, 0.25], ["O", "4c", 0.7688, 0.25, 0], ["O", "4d", 0.2236, 0.4558, 0.25]], "relaxed_in": "r²SCAN", "starting_structure": "a measured one from the Crystallography Open Database"}, "values": {"electronic_permittivity": 2.88, "refractive_index": 1.7, "principal_refractive_indices": [1.608, 1.709, 1.772], "birefringence": 0.164, "reflectance_below_the_gap": 0.067, "electronic_polarisability_Å3_per_formula_unit": 7.32, "electronic_permittivity_tensor": [[2.58, 0, 0], [0, 2.92, 0], [0, 0, 3.14]], "born_charges_e": [{"site": "Rb", "mean": 1.27, "tensor": [[1.26, 0.04, 0], [-0.05, 1.3, 0], [0, 0, 1.25]]}, {"site": "As", "mean": 2.37, "tensor": [[1.35, 0.05, 0], [-0.22, 2.57, 0], [0, 0, 3.18]]}, {"site": "O1", "mean": -1.97, "tensor": [[-1.17, 0, 0], [0, -1.63, 1.21], [0, 1.45, -3.11]]}, {"site": "O2", "mean": -1.66, "tensor": [[-1.44, -0.3, 0], [-0.86, -2.23, 0], [0, 0, -1.32]]}]}, "ground_state": {"method": "r²SCAN", "program": "dft", "energy_above_hull_meV_per_atom": 0, "magnetic_order": "none"}, "run_times": {"this_property": ["HSE06 single point (16 atoms, 8 k-points): 7 s on 16 vCPUs (AMD EPYC).", "HSE06 DFPT permittivity and Born charges with their ground state (16 atoms, 8 k-points, further k-points of its own for the field's response): 68 s on 16 vCPUs (AMD EPYC).", "Together these used 20 vCPU-minutes."]}}